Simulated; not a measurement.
{"formula": "Zn2SiO4", "space_group": "Pbca", "property": "band gap", "method": {"name": "HSE06, without phonons or spin–orbit coupling, but for the values that name the coupling", "program": "dft"}, "notes": ["The remaining notes are on the crystal's structure and ground state.", "The measured crystal that matches it was made under high pressure, and may be only metastable at normal pressure.", "A real form can lie above another if it is made at high pressure or temperature. DFT can also misrank two forms, as r²SCAN puts rutile above anatase, and hcp Co above bcc."], "caution": "The crystal's structure or ground state is in some doubt; see the notes after the results.", "structure": {"cell": {"a": 6.108, "b": 10.905, "c": 9.678}, "sites": [["Zn", "8c", 0.0563, 0.1594, 0.185], ["Zn", "8c", 0.1539, 0.5634, 0.9193], ["Si", "8c", 0.1371, 0.6246, 0.6196], ["O", "8c", 0.0758, 0.1359, 0.9814], ["O", "8c", 0.0971, 0.5132, 0.7301], ["O", "8c", 0.1495, 0.0987, 0.5231], ["O", "8c", 0.1686, 0.7511, 0.2148]], "relaxed_in": "r²SCAN", "starting_structure": "a measured one from the Crystallography Open Database"}, "values": {"band_gap_eV": 4.65, "gap_type": "direct", "valence_top_at": "Γ", "conduction_bottom_at": "Γ", "least_direct_gap_eV": 4.65, "band_gap_with_spin_orbit_eV": 4.65}, "measured": ["Measured on Zn2SiO4 (willemite, R-3): band gap 5.4 eV."], "ground_state": {"method": "r²SCAN", "program": "dft", "energy_above_hull_meV_per_atom": 45, "band_gap_eV": 3.35, "magnetic_order": "none"}, "notes_on_the_results": {"notes": ["Spin–orbit coupling doesn't change the gap in r²SCAN on this structure, and so is taken not to change HSE06's.", "The remaining notes are on the crystal's structure and ground state.", "The crystal lies 45 meV per atom above another structure of this formula, a measured one (COD 9007627) in space group R-3."], "on_the_method": {"known_error": "In our tests on crystals other than halides to which it gave 4 to 6 eV, HSE06 missed 14 measured band gaps by 0.4 eV on average, nearly always too narrow, and 28 edges of absorption by as much, either way."}}, "run_times": {"this_property": ["HSE06 single point with band energies (56 atoms, 12 k-points, bands at 7 k-points): 38 s on 32 vCPUs (AMD EPYC).", "r²SCAN+SOC single point with band energies (56 atoms, 16 k-points, with a search for the band edges over many further k-points): 76 s on 16 vCPUs (AMD EPYC).", "Together these used 41 vCPU-minutes.", "Of these, the runs added for a study of the band edges with spin–orbit coupling (methods run: r²SCAN+SOC) used 20 vCPU-minutes.", "A calculation may also rest on runs that weren't added for it."]}}